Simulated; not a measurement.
{"property": "capture of carriers at a defect's level", "host": "3C-SiC", "formula": "SiC", "space_group": "F-43m", "defect": "Al on a site of Si", "symbol": "Al_Si", "level": "(0/-1)", "series": ["Capture at the levels of Al_Si in 3C-SiC", "Capture at the (0/-1) level of Al_Si in 3C-SiC, alone and with a neighbouring defect", "Capture at the (0/-1) level of defects on a site of Si in 3C-SiC", "Capture at the (0/-1) level of Al on a group-IV site, in several hosts"], "method": "Every value is calculated by DFT, and not measured, in our plane-wave PAW DFT code. Each is under its method's name: the screened hybrid HSE06; DD-r²SCAN, which is r²SCAN with a share of 1/ε∞ = 0.153 of unscreened exact exchange; the middle-range hybrid HISS; or plain r²SCAN, whose gap is too narrow. The cell has 216 sites, on r²SCAN's lattice, with a shifted 2×2×2 k-mesh and smooth cutoffs centred on 390 eV (HSE06, DD-r²SCAN, HISS and r²SCAN). Each charge's start came from a search of many sites, shapes and spins in r²SCAN and HSE06, on an earlier build. HSE06 relaxed those starts. To find two states that a downhill path joins, one charge's structure is then given the other charge and relaxed. Each method relaxed both states at those spins, and followed each along the line through the minima, with closed shells kept unpolarised. Lower electronic states were searched for at both minima's structures, and not at the other points. The points take a looser SCF tolerance than the default, which moved a test's energy by under 0.2 meV. Where the carrier leaves its orbital on the defect, the difference of the two curves is extended as a straight line. Levels have Kumagai and Oba's correction (Phys. Rev. B 89, 195205), and count from that method's own band edges. The ions beyond the cell are added, as a second vibration that a point charge displaces, to the relaxation energies, Huang–Rhys factors, light, barriers and cross-sections. Cross-sections follow Alkauskas, Yan and Van de Walle (Phys. Rev. B 90, 075202), on each method's anharmonic curves. All take HSE06's electron–phonon coupling with the bands within 26 meV of the edge, uncorrected for the cell's charge, and a point charge's Sommerfeld factor at HSE06's harmonic mean mass. That analysis is by our own code. There is no spin–orbit coupling, dispersion term, vibrational entropy or narrowing of the gap by vibrations.", "lab_check": {"result": "This kind missed most of the marks that were set before it was compared with measurements. Only its levels passed. The figures are HSE06's, mostly for Si, Ge and GaN, and no gate oxide or silicon nitride was checked.", "levels": "Passed in HSE06 and DD-r²SCAN, and missed in the other two. 55 of 57 were found, and missed by 0.13 eV on average (10% of the gap), and by up to 0.67. DD-r²SCAN's missed by 0.13, HISS's by 0.18 and r²SCAN's by 0.28. Differences within a host missed by 0.14 eV, which is 90% of their mean size, though those over 0.2 eV had the right sign in 93% of pairs. The only three in oxides (Ga₂O₃ and ZnO) were all about 0.4 eV too shallow (34 to 71% of their depth). HSE06's gaps of GaN and AlN are 8% too narrow, and the other hybrids' 5 to 16% too wide. Oxides' gaps may be further off.", "relaxation_energies": "Missed. 20 were too large by 0.17 eV on average (53% of the measured mean), as an offset and not a factor, and the other hybrids' were larger still. In GaN about 0.07 eV of that comes from how the measured ones are defined. Changes within a host were good to 28%, and those over 0.1 eV had the right sign in 96% of pairs. Ten phonon energies were 37% too low, largely as they leave out the ions beyond the cell.", "light": "Missed. All 16 energies were too low, by 0.45 eV on average (17%; DD-r²SCAN's missed by 12% and HISS's by 11%) and by up to 1.3 in ZnO, though changes over 0.2 eV within a host all had the right sign. Ten widths in GaN were within 11% on average, but their order was unreliable.", "cross_sections": "Missed badly. 30 of 44 got a value. The 16 that release under three times their relaxation energy were off by a median factor of 10, and by up to 10⁵. The other 14 were off by a median factor of about 6,000, and by up to 10¹⁰ or more, nearly all too low, as were all 7 at attractive centres.", "barriers": "Missed. The cross-sections' own had a value for only 11, which missed by 0.02 eV on average, or as much as their size. Of the 16 classical barriers on the curves, 8 were under 0.1 eV, and the rest were 0.12 to 2.3 eV. So a high barrier or a small cross-section here doesn't show that the real capture is slow."}, "known_error": "A random sample, of 69 levels of 25 defects, was repeated in HSE06 in a cell about twice as large, at one k-point. In gaps over 2 eV the levels moved by 0.3% of the gap on average, the relaxation energies by 1.5% of their mean and the barriers by 5% of theirs. In narrower gaps those were 1.3%, 7% and 27%, the last mostly in a few cases. Cross-sections typically moved under twofold, but at worst by over 10⁵ (in Ge). By the later, fuller set of those repeats, about one in nine distances between the minima, and one in seven Huang–Rhys factors, moved by 10% or more. Searching 26 crossings in all coordinates changed their barriers by about 20% of their mean, and lowered 5 by over 0.1 eV. In a small cell, VASP's HSE06 repeated 172 sums of the two relaxation energies to 0.3% of their mean in the wider gaps, and to 0.5% in the narrower. In one more it ended in another electronic state, and was 55% higher. A barrier that rests on an extended curve is rough. Searching 61 defects again, with three times the random moves, found a lower state at 7 of their 183 stable charges (4%).", "definitions": "Q is the mass-weighted distance along the straight line from the higher charge's minimum (x = 0) to the lower's (x = 1). A charge's relaxation energy is its energy at the other's structure above its own minimum. Its phonon energy is from the cell's curvature along Q about that minimum, and its Huang–Rhys factor counts the phonons in its relaxation. A barrier on the curves is the least classical energy at which the two states meet, with the carrier at its band's edge. Tunnelling or a crossing off the line can make a real activation energy far lower, and a repulsive centre's field adds to it. Marcus's is (released − λ)²/4λ, for the mean relaxation energy λ, where the two are within twofold. A capture is inverted if it releases more than the final charge's relaxation energy. Light's energies are vertical ones, between the level and that band's edge. They're given where they lie in the gap and both charges keep the carrier on the defect, and don't show that it glows. A width is at half height, for a Gaussian. It takes one vibration along the line for all those in the cell, and so is narrower than they would give wherever soft and stiff ones both take part. A cross-section is for direct capture by many phonons alone, into one final structure, and is the coefficient over √(3kT/m), with the density-of-states mass. It leaves out capture through excited or hydrogen-like states, other vibrations, Auger capture and light, so a real one can be far larger. The carrier is taken to be in its band, though many oxides trap holes by themselves. A host's atom between the sites, with an empty site beside it, has sometimes just swung aside by about 1 Å, with its bonds whole. A small v is a vacancy.", "band_gap_eV": {"HSE06": 2.23, "DD-r²SCAN": 2.6, "HISS": 2.75, "r²SCAN": 1.72}, "level_above_valence_band_eV": {"HSE06": 0.19, "DD-r²SCAN": 0.32, "HISS": 0.34}, "distance_between_the_minima_u½Å": {"HSE06": 0.61, "DD-r²SCAN": 0.66, "HISS": 0.9}, "longest_move_of_an_atom_Å": {"HSE06": 0.06, "DD-r²SCAN": 0.06, "HISS": 0.1}, "part_of_each_relaxation_energy_from_ions_beyond_the_cell_eV": 0.08, "states": [{"charge": 0, "net_spin_μB": 1, "structure_in_HSE06": "One Al lies on a 4-fold site of Si, with 4 C at 1.96 to 2.09 Å.", "relaxation_is_a_rough_one_from_an_extended_curve_in": "HSE06, DD-r²SCAN and HISS", "relaxation_energy_eV": {"HSE06": 0.21, "DD-r²SCAN": 0.23, "HISS": 0.41}, "phonon_energy_meV": {"HSE06": 50, "DD-r²SCAN": 50, "HISS": 56}, "Huang_Rhys_factor": {"HSE06": 3.3, "DD-r²SCAN": 3.6, "HISS": 6.5}}, {"charge": -1, "net_spin_μB": 0, "structure_in_HSE06": "One Al lies on a 4-fold site of Si, with 4 C at 1.98 Å.", "relaxation_energy_eV": {"HSE06": 0.3, "DD-r²SCAN": 0.33, "HISS": 0.56}, "phonon_energy_meV": {"HSE06": 72, "DD-r²SCAN": 72, "HISS": 74}, "Huang_Rhys_factor": {"HSE06": 3.7, "DD-r²SCAN": 4.2, "HISS": 7.1}}], "electron_capture": {"reaction": "Al_Si(0) + e⁻ → Al_Si(-1)", "centre": "neutral", "energy_released_eV": {"HSE06": 2.04, "DD-r²SCAN": 2.28, "HISS": 2.41}, "Marcus's_barrier_eV": {"HSE06": "over 2.5", "DD-r²SCAN": "over 2.5", "HISS": 1.9}, "emitted_light_eV": {"HSE06": 1.74, "DD-r²SCAN": 1.95, "HISS": 1.85}, "its_width_at_0_K_eV": {"HSE06": 0.41, "DD-r²SCAN": 0.43, "HISS": 0.51}, "doubts_on_the_cross_section": "In HSE06 the capture releases over three times its relaxation energy, where one vibration gives far too little, and other routes usually take over. The coupling along the line is very weak, as it is where symmetry forbids it, so other vibrations, or a band just past the edge, may carry the capture.", "direct_multiphonon_cross_section_at_300_K_cm²": {"HSE06": "under 1e-24", "DD-r²SCAN": "under 1e-24", "HISS": "under 1e-24"}, "in_HSE06": {"coupling_eV_per_u½Å": 0.0021, "coupling_taken_at": "Al_Si(0)", "Sommerfeld_factor_at_300_K": 1.0}}, "hole_capture": {"reaction": "Al_Si(-1) + h⁺ → Al_Si(0)", "centre": "attractive", "energy_released_eV": {"HSE06": 0.19, "DD-r²SCAN": 0.32, "HISS": 0.34}, "barrier_rests_on_an_extended_curve_in": "HSE06, DD-r²SCAN and HISS", "barrier_on_the_curves_eV": {"HSE06": 0.0, "DD-r²SCAN": 0.01, "HISS": 0.0}, "Marcus's_barrier_eV": {"HSE06": 0.0, "DD-r²SCAN": 0.0, "HISS": 0.01}, "absorbed_light_that_frees_the_carrier_eV": {"HSE06": 0.49, "DD-r²SCAN": 0.65, "HISS": 0.9}, "doubts_on_the_cross_section": "A value over 2.5e-14 cm² passes what s-wave scattering allows at 300 K, so it only shows that the capture is very fast.", "direct_multiphonon_cross_section_at_300_K_cm²": {"HSE06": 8e-13, "DD-r²SCAN": 8.5e-13, "HISS": 1.2e-12}, "its_range_among_the_hybrids_in_decades": 0.2, "in_HSE06": {"coupling_eV_per_u½Å": 0.17, "coupling_taken_at": "Al_Si(0)", "Sommerfeld_factor_at_300_K": 11.0, "coefficient_at_300_K_cm³_per_s": 7.1e-06, "cross_section_cm²": {"150 K": 1.6e-12, "450 K": 5.1e-13}, "its_activation_energy_near_300_K_eV": -0.03}}, "agreement_between_methods": {"the_level_lies": {"in the gap's lower half": "HSE06, DD-r²SCAN and HISS"}, "the_lower_barrier_on_the_curves_is": {"the hole's": "HSE06, DD-r²SCAN and HISS"}, "the_electron's_capture_is": {"inverted": "HSE06, DD-r²SCAN and HISS"}, "the_hole's_capture_is": {"not inverted": "HSE06 and HISS", "inverted": "DD-r²SCAN"}, "range_of_λ_among_the_hybrids_as_percent_of_its_mean": 67}, "atoms_in_HSE06": {"orbital_that_takes_the_carrier": "By Löwdin's projections at x = 0.5 and one k-point, which can make like atoms differ, it has 20% on C4 (mostly p), and 24% on the half of the atoms that is furthest from the defect.", "bonds_and_near_distances_that_change_most_Å_from_0_to_-1": ["C4–Al1 2.090 → 1.978", "C2–Si1 1.871 → 1.848", "C3–Si3 1.871 → 1.848", "C1–Si2 1.871 → 1.848", "Si5–C4 1.868 → 1.848", "C4–Si4 1.868 → 1.848"], "columns": "atom | place at x = 0, in Å from the defect's middle | move to x = 1, in Å | moments at x = 0 and 1, in μB | Bader charges likewise", "nearest_atoms": ["Al1 | 0.00 0.00 0.00 | 0.03 0.03 0.03 | 0.06 0.00 | 2.35 2.37", "C1 | -1.10 -1.10 1.19 | -0.01 -0.01 -0.01 | 0.04 0.00 | -2.87 -2.91", "C2 | 1.19 -1.10 -1.10 | -0.01 -0.01 -0.01 | 0.04 0.00 | -2.87 -2.91", "C3 | -1.10 1.19 -1.10 | -0.01 -0.01 -0.01 | 0.04 0.00 | -2.87 -2.91", "C4 | 1.21 1.21 1.21 | -0.03 -0.03 -0.03 | 0.28 0.00 | -2.61 -2.91", "Si1 | 0.04 -2.15 -2.15 | 0.00 0.00 0.00 | 0.01 0.00 | 2.85 2.86", "Si2 | -2.15 -2.15 0.04 | 0.00 0.00 0.00 | 0.01 0.00 | 2.85 2.86", "Si3 | -2.15 0.04 -2.15 | 0.00 0.00 0.00 | 0.01 0.00 | 2.85 2.86", "Si4 | 2.22 0.01 2.22 | -0.01 0.04 -0.01 | 0.03 0.00 | 2.85 2.86", "Si5 | 0.01 2.22 2.22 | 0.04 -0.01 -0.01 | 0.03 0.00 | 2.85 2.86", "Si6 | 2.22 2.22 0.01 | -0.01 -0.01 0.04 | 0.03 0.00 | 2.85 2.86", "C5 | 3.31 1.12 3.31 | 0.00 0.00 0.00 | 0.05 0.00 | -2.81 -2.86", "C6 | 3.31 3.31 1.12 | 0.00 0.00 0.00 | 0.05 0.00 | -2.81 -2.86"]}, "curves_in_HSE06": {"columns": "x | Q in u½Å | the cell's energy in eV above its own minimum, of Al_Si(0) | of Al_Si(-1). Brackets mark a point that the curve leaves out, as one charge's electrons are changing their state there or before it, and a dash one that wasn't obtained.", "points": ["-4.27 | -2.63 | 2.593 | (5.066)", "-3.16 | -1.94 | 1.400 | 3.307", "-2.12 | -1.31 | 0.614 | 1.947", "-1.14 | -0.70 | 0.168 | 0.956", "0.00 | 0.00 | 0.000 | 0.220", "0.25 | 0.15 | 0.007 | 0.125", "0.50 | 0.31 | 0.027 | 0.056", "0.75 | 0.46 | (0.036) | 0.014", "1.00 | 0.61 | (0.054) | 0.000", "1.78 | 1.10 | (0.199) | 0.150", "2.56 | 1.57 | – | 0.620", "3.30 | 2.02 | – | 1.425", "4.03 | 2.47 | – | 2.632"]}, "host_crystal": {"primitive_cell_Å": ["2.1783 -2.1783 0.0000", "-2.1783 0.0000 -2.1783", "2.1783 2.1783 0.0000"], "supercell_matrix": [[-3, 0, 3], [-3, 0, -3], [-3, -6, -3]], "nearest_image_Å": 13.1, "means_over_directions_in_r²SCAN": {"optical_permittivity": 6.55, "static_permittivity": 9.86, "mean_longitudinal_optical_phonon_meV": 121}, "masses_of_one_band_and_valley_in_HSE06": {"electron": {"density_of_states": 0.32, "harmonic_mean": 0.28}, "hole": {"density_of_states": 1.7, "harmonic_mean": 0.46}}}, "notes_on_the_results": {"notes_with_values_in_HSE06_unless_they_name_another_method": ["In r²SCAN a carrier spread over the cell on relaxing, so there are no values."]}, "run_times": ["HSE06 relaxation and search for lower electronic states in our DFT code, 3 runs (216 atoms): 25 to 35 s each on one H100.", "HSE06 in our DFT code: both charges' relaxations, the points of both curves, and the searches for lower electronic states (216 atoms): 248 s on one H100.", "HSE06 relaxation of the perfect supercell, and band edges in the primitive cell, in our DFT code (216 atoms): 14 s on one H200.", "HSE06 electron–phonon couplings with the band edges in our DFT code (216 atoms): 102 s on one H100.", "DD-r²SCAN in our DFT code: both charges' relaxations, the points of both curves, and the searches for lower electronic states (216 atoms): 329 s on one H100.", "DD-r²SCAN relaxation of the perfect supercell, and band edges in the primitive cell, in our DFT code (216 atoms): 19 s on one H200.", "HISS in our DFT code: both charges' relaxations, the points of both curves, and the searches for lower electronic states (216 atoms): 282 s on one H100.", "HISS relaxation of the perfect supercell, and band edges in the primitive cell, in our DFT code (216 atoms): 27 s on one H200.", "r²SCAN in our DFT code: both charges' relaxations, the points of both curves, and the searches for lower electronic states (216 atoms): 1,293 s on 32 vCPUs (AMD EPYC 9755).", "r²SCAN relaxation of the perfect supercell, and band edges in the primitive cell, in our DFT code (216 atoms): 22 s on 32 vCPUs (AMD EPYC)."]}